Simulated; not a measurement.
{"step": "CH2CHCH2* → CH2CH* + CH2*", "face": "NiSi₂(111)", "about": "Part of a network of reactions for the thermal atomic layer deposition of NiSi2 on itself. The slab was cut from the crystal at rev-vdW-DF2's lattice (a = 5.437 Å), and is 10.9 Å thick, with its lowest 50% of atoms held and Si outermost. In rev-vdW-DF2 it had the lowest surface energy of 18 endings of 9 low-index faces that aren't polar, each in its smallest cell, at chemical potentials midway between those of the film's equilibria with its two neighbouring solids. In rev-vdW-DF2's tests of this slab with Cl, CO and an adatom, a finer k-mesh than the energies' moved an energy of adsorption by up to 0.02 eV (2.5%), a wider cell (where the site was the same) by 0.009 eV (1.1%), and more held layers by 0.01 eV (1.2%), where the percentages are of those energies' mean size.", "method": "Plane-wave PAW DFT in our DFT code. rev-vdW-DF2 made the structures and vibrations, from starts that learned potentials proposed, and r²SCAN+rVV10, optB88-vdW and RPBE are single points on those structures. optB88-vdW is close kin to rev-vdW-DF2, so their agreement shows little, and RPBE has no dispersion, so it binds large fragments too weakly. A star marks what is adsorbed. Each fragment is alone in its cell on a clean face, where a film that grows is crowded and rough. Energies are electronic, with no zero-point energy unless they say so. The slab is Ni36Si72, with its lowest 54 atoms held, in a cell of 1.15 nm² by 27.5 Å, with a dipole correction. Its k-mesh is 2×2 shifted for structures and 3×3 shifted for energies, which are extrapolated from a Gaussian smearing of 0.2 eV. Each energy had a search for lower electronic states. rev-vdW-DF2's also tested for a magnet, and the other methods have spin only where it found one. Wavenumbers are with the slab held still, so by the reduced mass the stretch of a bond to one of its atoms is too low, by up to about half where that atom is much the lighter. Reactants and products are each at their lowest found, and apart, from runs that aren't among those timed here. Atoms count as bonded within 1.22 times the sum of their covalent radii plus 0.1 Å, and hollows of different stacking aren't told apart.", "search": "The learned potential PET-MAD began 18 scans and 40 guesses with the bonds half made, and refined the lowest, which it also tried at 24 other places. Another learned potential climbed from 32 copies of the lowest tops. DFT tried 2 of the lowest paths, and a lower one may exist. Moves between sites and conformers are taken to be faster than the step. One calculator jumped between all these structures, which is the likely cause of any warning on its trajectory's energy.", "known_errors": ["Against 15 barriers of small molecules on Ru, Rh, Ir and NiAl, derived from measurements (three are those of functionals that match molecular beams, one of them RPBE), the mean absolute error was 0.41 eV (46% of the mean size) in rev-vdW-DF2, 0.50 (55%) in r²SCAN+rVV10, 0.35 (39%) in optB88-vdW and 0.16 (18%) in RPBE. On average rev-vdW-DF2 put the 7 from the gas 0.56 eV (77%) too low, the 5 splittings on the surface 0.29 eV (31%) too low and the 3 recombinations 0.28 eV (22%) too high. In rev-vdW-DF2, 29 differences between them of over 0.2 eV (0.87 on average) were 58% off, and 86% had the right sign. So rev-vdW-DF2 missed our pass mark (0.2 eV and 25%, with differences under 50% off and 85% right in sign). RPBE met it. Trends between faces are barely tested. No measured case had a halogen, a precursor or a large ligand, or was on Mo or a silicide.", "A random 162 steps were searched again on PET-MAD alone, about three times as hard and from another seed. In rev-vdW-DF2 its top was over 0.1 eV lower (about 14% of a typical barrier) in 24, and that much higher in 11. Only 10 of the lower ones were converged saddles that lead to the products, and those were at most 0.5 eV lower.", "As a test of the program alone, VASP made r²SCAN+rVV10 single points on the same structures for 1099 steps of smaller fragments without spin. Its barriers differed from our DFT code's by a mean 0.004 eV (0.6% of their mean size), and by at most 0.03."], "outcome": "The top is a saddle that was converged on DFT's forces, with a negative curvature along its mode. DFT relaxations from its two sides gave the structures before and after it. Those could stop at 0.05 eV/Å, so either may be a shelf and no true minimum.", "top_above_the_reactants_eV": {"rev-vdW-DF2": 1.84, "r²SCAN+rVV10": 1.83, "optB88-vdW": 1.86, "RPBE": 1.95, "range": "0.12 eV, 6% of their mean size (0.03 eV without RPBE)"}, "reaction_energy_eV": {"rev-vdW-DF2": 0.81, "r²SCAN+rVV10": 0.8, "optB88-vdW": 0.77, "RPBE": 0.71, "range": "0.10 eV, 13% of their mean size (0.04 eV without RPBE)", "signs": "agree"}, "rates": {"about": "By transition-state theory, at kT/h over the highest in free energy of the top and the two sides, with no tunnelling, diffusion or count of equivalent paths. Where two fragments meet, a constant is per site, and is to be multiplied by both coverages. The adsorbate's atoms vibrate harmonically on a rigid slab, with imaginary modes and those under 50 cm⁻¹ raised to that, which understates the entropy of what is loosely bound.", "°C": [200, 300, 400], "forward": {"rev-vdW-DF2_zero_point_change_to_the_top_eV": -0.13, "rev-vdW-DF2_prefactor_over_the_top_at_300_°C_per_s": "2.9e+13", "log10_rate_constant_per_s": {"rev-vdW-DF2": [-5.0, -1.6, 0.7], "r²SCAN+rVV10": [-4.9, -1.6, 0.8], "optB88-vdW": [-5.1, -1.8, 0.6], "RPBE": [-6.0, -2.5, 0.0], "range": [1.1, 0.9, 0.8], "range_without_RPBE": [0.2, 0.2, 0.2]}}, "backward": {"rev-vdW-DF2_zero_point_change_to_the_top_eV": -0.04, "rev-vdW-DF2_prefactor_over_the_top_at_300_°C_per_s": "6.4e+11", "log10_rate_constant_per_s": {"rev-vdW-DF2": [1.2, 3.0, 4.3], "r²SCAN+rVV10": [1.2, 3.0, 4.3], "optB88-vdW": [0.6, 2.6, 3.9], "RPBE": [-0.9, 1.3, 2.9], "range": [2.1, 1.7, 1.4], "range_without_RPBE": [0.6, 0.4, 0.4]}}}, "in_rev-vdW-DF2": {"apart": {"CH2CHCH2*": "C to 1 Si (×3)", "CH2*": "C to 1 Ni and 1 Si", "CH2CH*": "C to 1 Si"}, "along_the_path": {"before": {"eV_against_the_top_on_the_structures_mesh": -1.76, "parting_C1–C4_Å": 1.55, "bonded": "C to 1 Si (×3)"}, "top": {"eV_against_the_top_on_the_structures_mesh": 0.0, "parting_C1–C4_Å": 2.54, "bonded": "C to 1 Si (×2); C to 1 Ni and 1 Si"}, "after": {"eV_against_the_top_on_the_structures_mesh": -1.09, "parting_C1–C4_Å": 3.62, "bonded": "C to 1 Ni and 1 Si (×2); C to 1 Si"}}, "at_the_top": {"bonds_to_the_slab_Å": {"C1–Si(s)": [1.8], "C4–Si(s)": [1.89], "C4–Ni(s)": [2.25], "C6–Si(s)": [1.97]}, "own_bonds_Å": {"C1–H2": 1.09, "C1–H3": 1.09, "C4–H5": 1.09, "C4–C6": 1.51, "C6–H7": 1.11, "C6–H8": 1.1}, "bader_charge_e": -1.98, "bader_charges_e": {"C1": -0.84, "H2": 0.05, "H3": 0.05, "C4": -0.79, "H5": 0.05, "C6": -0.55, "H7": 0.04, "H8": 0.02}, "work_function_eV": {"clean": 4.74, "with_it": 4.32}, "d_band_centre_of_the_bonded_atoms_when_clean_eV": -2.67, "largest_move_of_a_slab_atom_Å": 0.14, "wavenumbers_cm-1": "266i 124 173 253 308 419 491 515 638 668 683 775 798 979 1035 1054 1170 1323 1366 2882 2979 3010 3044 3111", "structure_Å": "C1 0.00 0.00 1.63; H2 0.98 -0.30 2.01; H3 -0.75 0.24 2.39; C4 -0.77 -2.40 1.33; H5 -1.24 -1.80 2.12; C6 0.52 -3.09 1.69; H7 0.40 -4.17 1.85; H8 0.99 -2.66 2.59; Si(s) -0.17 0.49 -0.09; Ni(s) -0.23 -1.75 -0.76; Si(s) -2.05 -2.98 0.08; Si(s) 1.66 -3.00 0.07"}}, "run_times": ["a search for a fragment's poses with the learned potential PET-MAD (116 atoms): 493 s on 16 vCPUs (AMD EPYC).", "a search for a step's saddles with the learned potential PET-MAD (116 atoms): 1,153 s on 16 vCPUs (AMD EPYC).", "rev-vdW-DF2 search for a saddle and its ends in our DFT code, with the learned potential PET-MAD choosing the steps (116 atoms): 907 s on 16 vCPUs (AMD EPYC).", "rev-vdW-DF2 relaxation of a slab in our DFT code (108 atoms): 33 s on 16 vCPUs (AMD EPYC).", "rev-vdW-DF2 single point on a slab in our DFT code, with a search for lower electronic states, 3 runs (108 to 116 atoms): 26 to 329 s each on 16 vCPUs (AMD EPYC).", "r²SCAN+rVV10 single point on a slab in our DFT code, with a search for lower electronic states, 2 runs (108 to 116 atoms): 128 to 171 s each on 16 vCPUs (AMD EPYC).", "optB88-vdW single point on a slab in our DFT code, with a search for lower electronic states, 2 runs (108 to 116 atoms): 47 to 54 s each on 16 vCPUs (AMD EPYC).", "RPBE single point on a slab in our DFT code, with a search for lower electronic states, 2 runs (108 to 116 atoms): 45 to 48 s each on 16 vCPUs (AMD EPYC).", "searches for saddles and their ends with a learned potential, and not DFT (116 atoms): 26 s on one shared H100.", "rev-vdW-DF2 force constants of an adsorbate by finite differences in our DFT code, 2 runs (116 atoms): 442 to 500 s each on 16 vCPUs (AMD EPYC)."]}